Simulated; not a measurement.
{"formula": "SrC2", "space_group": "I4/mmm", "property": "relaxed structure and ground state", "method": {"name": "r²SCAN0", "program": "dft", "in_general": "The crystal is relaxed with density functional theory in a plane-wave PAW code, using r²SCAN0, a hybrid of r²SCAN with a quarter of exact exchange, with spin. DFT starts from a learned potential's guess (PET-MAD or PET-OMat) where that lies near the starting structure, and from the starting structure too where the guess goes far. A few collinear magnetic orders are tried wherever a moment survives, and the relaxation keeps the starting symmetry unless such an order lowers it. All this is at 0 K, for perfectly ordered crystals, without zero-point energy, spin–orbit coupling, a Hubbard U or long-range dispersion forces. Here r²SCAN relaxes each crystal first and searches its magnetic orders. r²SCAN0 then relaxes it again on a coarser k-mesh, and its energy is corrected to the usual mesh by the change that r²SCAN shows between the two. In HSE06, where we tested it, that leaves an error of about 2 meV per atom in an insulator, and up to 20 in a metal. Where both functionals give a crystal no moments and a gap of over 0.15 eV, and r²SCAN shows that the coarser mesh displaces its structure, that is corrected in the same way."}, "values": {"volume_Å3_per_atom": 18.99, "density_g_per_cm3": 3.25, "formation_energy_eV_per_atom": -0.139, "band_gap_eV": 3.91, "least_direct_gap_eV": 4.77, "magnetic_order": "none"}, "structure": {"cell": {"a": 4.096, "c": 6.792}, "sites": [["Sr", "2a", 0, 0, 0], ["C", "4e", 0, 0, 0.4084]], "relaxed_in": "r²SCAN0", "starting_structure": "a calculated one from the Materials Project", "before_relaxation": {"space_group": "I4/mmm", "cell": {"a": 4.098, "c": 6.813}, "sites": [["Sr", "2a", 0, 0, 0], ["C", "4e", 0, 0, 0.4079]]}}, "notes_on_the_results": {"notes": ["Relaxed SrC₂: space group I4/mmm, 3 atoms in the primitive cell, 18.99 Å³ per atom, 3.25 g/cm³", "Neighbours: Sr has 10 C (2 at 2.77 and 8 at 2.96 Å). C has 1 C at 1.24 Å and 5 Sr (1 at 2.77 and 4 at 2.96 Å).", "Formation energy: −0.139 eV per atom, from fcc Sr (space group Fm-3m, ferromagnetic in the lowest state that our search found in r²SCAN0, unlike the real metal) and graphite (space group P6_3/mmc).", "Magnetism: no moments.", "r²SCAN had relaxed the crystal to 19.08 Å³ per atom.", "Band gap (r²SCAN0): 3.91 eV, indirect, from a point near k = (0.02, 0, 0.79) to the zone-boundary point k = (0.5, 0.5, 0). The least direct gap is 4.77 eV, at the zone-boundary point k = (0.5, 0.5, 0). On this structure r²SCAN's gap is 2.02 eV, and its least direct gap is 2.81 eV. Here k is in the reciprocal axes of the conventional cell."]}, "run_times": {"this_calculation": ["r²SCAN single point, 4 runs (3 atoms): from 2 s to 4 s (both of those: 9×9×9 k-mesh) on 4 vCPUs (Intel Xeon), summing to 12 s.", "r²SCAN relaxation (3 atoms, 144 k-points, 5 steps): 4 s on 4 vCPUs (Intel Xeon).", "r²SCAN0 relaxation (3 atoms, 5×5×5 k-mesh, 5 steps): 24 s on 16 vCPUs (Intel Xeon).", "r²SCAN single point with band energies, 3 runs (3 atoms, 144 k-points): from 2 s (bands at 16 k-points) to 4 s (bands at 12 k-points) on 4 vCPUs, summing to 9 s.", "r²SCAN0 single point with band energies (3 atoms, 6×6×6 k-mesh, bands at 2 k-points): 9 s on 16 vCPUs (AMD EPYC).", "Together these used 10 vCPU-minutes."]}}